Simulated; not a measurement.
{"formula": "GdHS", "space_group": "P-6m2", "property": "magnetic ground state among collinear orders", "method": {"name": "r²SCAN", "program": "dft", "known_error": "On compounds whose moments are Gd's in our tests, it told rightly whether a magnet has a net moment or is an antiferromagnet in 74 of 88, and gave a net moment to 14 of the 68 antiferromagnets. Its competing phases and elements may have used any of our builds. Put on one zero, their energies agreed within 0.13 meV per atom in nine of ten, but about one magnetic run in fifty ended in another state."}, "notes": ["The moments are spins alone, and a site's is that within a sphere whose radius is about 0.4 of its atom's shortest bond.", "The gap in r²SCAN is typically 20 to 30% too narrow, by our tests."], "caution": "Some of these results are doubtful; see the notes after them.", "structure": {"cell": {"a": 3.792, "c": 3.784}, "sites": [["Gd", "1a", 0, 0, 0], ["H", "1c", "1/3", "2/3", 0], ["S", "1f", "2/3", "1/3", 0.5]], "relaxed_in": "r²SCAN", "starting_structure": "a calculated one from the Open Quantum Materials Database"}, "values": {"magnetic_order": "antiferromagnetic", "kind_of_order_is_decided_in_this_method": true, "net_moment_μB_per_formula_unit": 0.0, "site_moments_μB": {"Gd": [6.84, -6.84]}, "list_of_orders": [{"order": "the ground state's order (spins opposed in half of the Gd–Gd pairs at 3.79 Å, 2/3 at 5.36 Å and 2/3 at 6.57 Å)", "energy_meV_per_magnetic_atom": -4.0}, {"order": "spins opposed in 3/4 of the Gd–Gd pairs at 3.79 Å, 1/3 at 5.36 Å and 1/3 at 6.57 Å", "energy_meV_per_magnetic_atom": -3.7}, {"order": "spins opposed in half of the Gd–Gd pairs at 3.79 Å, 2/3 at 5.36 Å and 1/3 at 6.57 Å", "energy_meV_per_magnetic_atom": -3.6}, {"order": "spins opposed in 3/4 of the Gd–Gd pairs at 3.79 Å, 1/3 at 5.36 Å and 2/3 at 6.57 Å", "energy_meV_per_magnetic_atom": -3.5}, {"order": "parallel spins", "energy_meV_per_magnetic_atom": 0}]}, "ground_state": {"method": "r²SCAN", "program": "dft", "energy_above_hull_meV_per_atom": 0}, "notes_on_the_results": {"notes": ["By their coarse meshes of k-points, the list's energies can be several meV off.", "Spins are opposed in half of the Gd–Gd pairs at 3.79 Å and in 2/3 at 5.36 Å. The spins form alternating (100) layers, 3.3 Å apart.", "This is the lowest state found from six collinear starts. The list's distances and energies, per Gd, are from rougher runs with fewer k-points, on the structure relaxed from parallel spins. With the full k-points, and relaxed only where that promised a gain, this state lies 3.8 meV per Gd below parallel spins. Relaxing this order promised next to no gain, so its structure is the one to which the parallel start relaxed. The list leaves out further states, from −1.5 up."]}}